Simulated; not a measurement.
{"formula": "ZnC4N6", "space_group": "Pnma", "property": "refractive index and optical absorption", "method": {"name": "r²SCAN+rVV10 by independent particles, moved to HSE06's gap, without excitons, local fields, phonons or spin–orbit coupling", "program": "dft", "known_error": "In our tests on 54 crystals with direct gaps over 1.2 eV, it missed the refractive index measured below the gap by 3% on average, while Abbe numbers were about a quarter too high, and absorption near the edge was often only half the measured."}, "notes": ["Local fields would lower the index and the absorption most for light polarised perpendicular to its layers. In our tests on four layered semiconductors, that index less the one within the layers was 0.2 to 0.6 too high, so a large birefringence may be half the real one, and a small one many times too small or of the wrong sign.", "The onsets share the error of HSE06's gap. In our tests on 19 crystals other than halides to which it gave over 6 eV, HSE06 missed the measured gap, mostly an edge of absorption, by 0.65 eV on average, and was usually too narrow.", "Coordinates of k are in the reciprocal axes of the conventional cell.", "The remaining notes are on the crystal's structure and ground state.", "The gap in r²SCAN+rVV10 is typically 20 to 30% too narrow, by our tests."], "values": {"refractive_index_at_long_wavelengths": 1.74, "electronic_permittivity": 3.02, "refractive_index_at_589_nm": 1.77, "refractive_index_at_589_nm_by_polarisation": {"along a": 1.9, "along b": 1.87, "along c": 1.53}, "birefringence_at_long_wavelengths": 0.346, "birefringence_at_589_nm": 0.375, "abbe_number": 31, "onset_of_direct_absorption_at_1_per_μm_eV": 6.13, "onset_above_band_gap_eV": 0.03, "onset_of_direct_absorption_at_10_per_μm_eV": 6.25, "direct_absorption_at_589_nm_per_μm": 0, "efficiency_of_an_ideal_solar_cell_0.5_μm_thick_by_direct_absorption_percent": 0.0}, "measured": ["Measured on Zn(N(CN)2)2 (phase not stated): refractive index 1.698 (single crystal, at 589 nm, middle principal value).", "Measured on Zn(N(CN)2)2 (phase not stated): refractive index 1.702 (single crystal, at 589 nm, greatest principal value).", "Measured on Zn(N(CN)2)2 (phase not stated): refractive index 1.445 (single crystal, at 589 nm, least principal value)."], "structure": {"cell": {"a": 7.659, "b": 7.6, "c": 11.332}, "sites": [["Zn", "4c", 0.2163, 0.25, 0.1558], ["C", "4c", 0.0643, 0.25, 0.478], ["C", "4c", 0.3627, 0.25, 0.4724], ["C", "8d", 0.2258, 0.1007, 0.7755], ["N", "4c", 0.0042, 0.25, 0.0649], ["N", "4c", 0.1612, 0.25, 0.8039], ["N", "4c", 0.2155, 0.25, 0.5259], ["N", "4c", 0.4188, 0.25, 0.0525], ["N", "8d", 0.2261, 0.0425, 0.2569]], "relaxed_in": "r²SCAN+rVV10", "starting_structure": "a measured one from the Crystallography Open Database"}, "ground_state": {"method": "r²SCAN+rVV10", "program": "dft", "energy_above_hull_meV_per_atom": 293, "magnetic_order": "none"}, "notes_on_the_results": {"notes": ["Every transition is moved up by 0.97 eV, which makes the least direct gap 6.13 eV, as in HSE06. The band gap in HSE06 is 6.10 eV, and without phonons nothing is absorbed between the two.", "The transition across r²SCAN+rVV10's least direct gap, at the zone-boundary point k = (0.5, 0, 0), is weak: its Kane energy 2|p|²/m is 0.45 eV, as a mean over polarisations (1.4 along a, 0.00 along b and 0.00 along c). Several states lie at each end, and the Kane energy is summed over those at one end. The first transition at that point whose mean Kane energy is 1 eV or more lies 0.18 eV higher.", "Some polarisation reaches 1 per μm at 6.13 eV, and at 6.28 eV all of them do, a spread of 0.15 eV. By axis, it is first reached at 6.13 eV along a, 6.19 eV along b and 6.28 eV along c.", "Up to 13 eV, the mean ε₂, smoothed, has peaks of 7.4 at 6.7 eV, 6.1 at 7.7 eV and 2.2 at 10.4 eV."]}, "run_times": {"this_property": ["HSE06 single point with band energies (44 atoms, 8 k-points, bands at 5 k-points): 4.2 min on 16 vCPUs (AMD EPYC).", "r²SCAN+rVV10 single point with independent-particle optics, 2 runs (44 atoms, 24 k-points): 26 s (1 k-point for the optics, 85 empty bands) and 6.3 min (138 empty bands) on 16 vCPUs.", "Together these used 2.9 vCPU-hours."]}}